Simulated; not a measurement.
{"formula": "InVO4", "space_group": "Cmcm", "property": "relaxed structure and ground state", "method": {"name": "vdW-DF2", "program": "VASP 6.6.1", "in_general": "The crystal is relaxed with density functional theory in VASP, a plane-wave PAW code, using vdW-DF2, a nonlocal van der Waals functional, with spin. DFT starts from a learned potential's guess (PET-MAD or PET-OMat) where that lies near the starting structure, and from the starting structure too where the guess goes far. A few collinear magnetic orders are tried wherever a moment survives, and the relaxation keeps the starting symmetry unless such an order lowers it. All this is at 0 K, for perfectly ordered crystals, without zero-point energy, spin–orbit coupling or a Hubbard U. VASP gives the energies, forces and stresses, and our own optimiser moves the atoms and the cell, with the stress corrected for the finite cutoff."}, "structure": {"cell": {"a": 5.881, "b": 8.762, "c": 6.825}, "sites": [["In", "4a", 0, 0, 0], ["V", "4c", 0, 0.3592, 0.25], ["O", "8f", 0, 0.2481, 0.0471], ["O", "8g", 0.2439, 0.9742, 0.25]], "relaxed_in": "vdW-DF2", "starting_structure": "a measured one from the Crystallography Open Database", "before_relaxation": {"space_group": "Cmcm", "cell": {"a": 5.765, "b": 8.542, "c": 6.592}, "sites": [["In", "4a", 0, 0, 0], ["V", "4c", 0, 0.3626, 0.25], ["O", "8f", 0, 0.2503, 0.0434], ["O", "8g", 0.2407, 0.9787, 0.25]]}}, "values": {"volume_Å3_per_atom": 14.65, "density_g_per_cm3": 4.34, "formation_energy_eV_per_atom": -2.302, "band_gap_eV": 2.71, "least_direct_gap_eV": 2.75, "magnetic_order": "none"}, "measured": ["Measured at an unlisted temperature: a = 5.765 Å, b = 8.542 Å and c = 6.592 Å (Touboul and Tolédano, Acta Crystallographica B 36, 240, 1980; COD 2106117). The relaxed volume is 8.3% larger. In the measured cell, the relaxed fractional coordinates put every atom within 0.05 Å of its measured place."], "notes_on_the_results": {"notes": ["Relaxed InVO₄: space group Cmcm, 12 atoms in the primitive cell, 14.65 Å³ per atom, 4.34 g/cm³", "Neighbours: In has 6 O (2 at 2.20 and 4 at 2.24 Å) [InO₆ octahedron, angles 80 to 100°]. V has 4 O (2 at 1.69 and 2 at 1.81 Å) [VO₄ tetrahedron]. O1 has 1 V at 1.69 Å and 1 In at 2.20 Å (V–O–In 134°). O2 has 1 V at 1.81 Å and 2 In at 2.24 Å. The shortest In–In distance is 3.41 Å and In–V 3.58 Å.", "Formation energy: −2.302 eV per atom, from tetragonal In (space group I4/mmm), bcc V (space group Im-3m) and O₂ molecules.", "Magnetism: no moments survive from a start with parallel spins.", "Band gap (vdW-DF2): 2.71 eV, indirect, from Γ to a point near k = (0.25, 1, 0). The least direct gap is 2.75 eV, at the zone-boundary point k = (0, 1, 0). Here k is in the reciprocal axes of the conventional cell."]}, "run_times": {"this_calculation": ["VASP, vdW-DF2 single point, 2 runs (12 atoms): 67 s (36 k-points, spin-polarised, light settings) and 2.6 min (128 k-points) on 16 vCPUs.", "The learned potential PET-OMat, finite-difference Hessian to precondition DFT's relaxation (12 atoms): 10 s on 4 vCPUs (Intel Xeon).", "VASP, vdW-DF2 relaxation (12 atoms, 36 k-points, 4 steps): 3.3 min on 16 vCPUs (Intel Xeon).", "VASP, vdW-DF2 single point with band energies (12 atoms, 48 k-points, bands at 94 k-points): 3.3 min on 16 vCPUs (AMD EPYC).", "Together these used 2.8 vCPU-hours."]}}